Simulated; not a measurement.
{"series": "A metal's adatom takes a ligand from the terrace and desorbs (the metal and its face: W on W(110); the element that it takes: F; the atoms of that element that it already has: 2; its other ligands, which are O atoms: 1)", "what_changes": "the atoms of that element on the cell's terrace", "about": "These values are gathered from the members' own records, and the series may have further members that aren't given here. A pair of members is compared in the methods that have both. The methods disagree on it if two put it in opposite orders, each by more than any stated margin, and it's otherwise too close to tell if one is within that margin. Signs are counted likewise. A percentage is null where the mean size is within the margin. Agreement between methods doesn't show that they're right.", "quantities": [{"quantity": "the barrier to the ligand's uptake, from the lowest earlier minimum, in eV", "methods_and_checks": ["Plane-wave PAW DFT on slabs in the DFT code, with no zero-point terms. A learned potential proposed the structures, r²SCAN+rVV10 converged them, and any other method is a single point on those. This sort of step hasn't been checked against measurements. In a related check of 14 measured bonds of H, O, Cl and I atoms to metals, r²SCAN+rVV10 overbound by a mean 12% (28% in the four with a halogen), where RPBE erred by 5%. RPBE has no dispersion term, so can put a state that dispersion binds, as it does a large adsorbed molecule, far too high. The methods' agreement is therefore also counted without it. Each member's path starts from just one arrangement. So a difference of several tenths of an eV, or as much as a barrier itself, may only reflect the side from which the ligand comes, or a missed path."], "members": [{"member": "1", "note": "Its own record lists a doubt.", "r²SCAN+rVV10": 0.7, "rev-vdW-DF2": 0.65, "RPBE": 0.53}, {"member": "4", "note": "Its own record lists a doubt. It counts from a form of the surface 0.16 eV below the prepared one. Its path ends 0.77 eV above the lowest adsorbed product found.", "r²SCAN+rVV10": 0.8, "rev-vdW-DF2": 0.71, "RPBE": 0.55}, {"member": "9", "note": "Its own record lists a doubt. Its saddle is very loose, or another motion's. It counts from a form of the surface 0.23 eV below the prepared one. The barrier's saddle is that of a move before the uptake, with the new bond's atoms still 3.4 Å apart. The new bond forms over another saddle than the barrier's, which r²SCAN+rVV10 puts at +0.49 eV from the surface before the step.", "r²SCAN+rVV10": 0.55, "rev-vdW-DF2": 0.47, "RPBE": 0.38}], "agreement": {"margin": 0.03, "all methods but RPBE": {"on_each_member's_sign": {"agree": 3, "disagree": 0}, "on_each_pair's_order": {"agree": 3, "disagree": 0}}, "all methods": {"on_each_member's_sign": {"agree": 3, "disagree": 0}, "on_each_pair's_order": {"agree": 2, "disagree": 0, "too_close_to_tell": 1}}, "rev-vdW-DF2 against r²SCAN+rVV10": {"on_each_member's_sign": {"agree": 3, "disagree": 0}, "on_each_pair's_order": {"agree": 3, "disagree": 0}, "mean_difference": -0.0733, "mean_absolute_difference_as_percent_of_the_mean_size": 10.7, "mean_absolute_difference_in_changes_between_members_as_percent_of_their_mean_size": 16.0}, "RPBE against r²SCAN+rVV10": {"on_each_member's_sign": {"agree": 3, "disagree": 0}, "on_each_pair's_order": {"agree": 2, "disagree": 0, "too_close_to_tell": 1}, "mean_difference": -0.197, "mean_absolute_difference_as_percent_of_the_mean_size": 28.8, "mean_absolute_difference_in_changes_between_members_as_percent_of_their_mean_size": 32.0}}}, {"quantity": "the reaction energy of the ligand's uptake, to the lowest adsorbed product found, in eV", "methods_and_checks": ["Plane-wave PAW DFT on slabs in the DFT code, with no zero-point terms. A learned potential proposed the structures, r²SCAN+rVV10 converged them, and any other method is a single point on those. This sort of step hasn't been checked against measurements. In a related check of 14 measured bonds of H, O, Cl and I atoms to metals, r²SCAN+rVV10 overbound by a mean 12% (28% in the four with a halogen), where RPBE erred by 5%. RPBE has no dispersion term, so can put a state that dispersion binds, as it does a large adsorbed molecule, far too high. The methods' agreement is therefore also counted without it."], "members": [{"member": "1", "note": "Its own record lists a doubt.", "r²SCAN+rVV10": -0.11, "rev-vdW-DF2": -0.12, "RPBE": -0.14}, {"member": "4", "note": "Its own record lists a doubt. It counts from a form of the surface 0.16 eV below the prepared one.", "r²SCAN+rVV10": -0.03, "rev-vdW-DF2": -0.01, "RPBE": -0.04}, {"member": "9", "note": "Its own record lists a doubt. It counts from a form of the surface 0.23 eV below the prepared one.", "r²SCAN+rVV10": -0.31, "rev-vdW-DF2": -0.28, "RPBE": -0.3}], "agreement": {"margin": 0.03, "all methods but RPBE": {"on_each_member's_sign": {"agree": 2, "disagree": 0, "too_close_to_tell": 1}, "on_each_pair's_order": {"agree": 3, "disagree": 0}}, "all methods": {"on_each_member's_sign": {"agree": 2, "disagree": 0, "too_close_to_tell": 1}, "on_each_pair's_order": {"agree": 3, "disagree": 0}}, "rev-vdW-DF2 against r²SCAN+rVV10": {"on_each_member's_sign": {"agree": 2, "disagree": 0, "too_close_to_tell": 1}, "on_each_pair's_order": {"agree": 3, "disagree": 0}, "mean_difference": 0.0133, "mean_absolute_difference_as_percent_of_the_mean_size": 13.3, "mean_absolute_difference_in_changes_between_members_as_percent_of_their_mean_size": 14.3}, "RPBE against r²SCAN+rVV10": {"on_each_member's_sign": {"agree": 2, "disagree": 0, "too_close_to_tell": 1}, "on_each_pair's_order": {"agree": 3, "disagree": 0}, "mean_difference": -0.01, "mean_absolute_difference_as_percent_of_the_mean_size": 11.1, "mean_absolute_difference_in_changes_between_members_as_percent_of_their_mean_size": 14.3}}}, {"quantity": "the desorption energy of the lowest adsorbed product found, in eV", "methods_and_checks": ["Plane-wave PAW DFT on slabs in the DFT code, with no zero-point terms. A learned potential proposed the structures, r²SCAN+rVV10 converged them, and any other method is a single point on those. This sort of step hasn't been checked against measurements. In a related check of 14 measured bonds of H, O, Cl and I atoms to metals, r²SCAN+rVV10 overbound by a mean 12% (28% in the four with a halogen), where RPBE erred by 5%. RPBE has no dispersion term, so can put a state that dispersion binds, as it does a large adsorbed molecule, far too high. The methods' agreement is therefore also counted without it."], "members": [{"member": "1", "note": "Its own record lists a doubt.", "r²SCAN+rVV10": 5.01, "rev-vdW-DF2": 4.55, "RPBE": 3.22}, {"member": "4", "note": "Its own record lists a doubt.", "r²SCAN+rVV10": 5.21, "rev-vdW-DF2": 4.67, "RPBE": 3.31}, {"member": "9", "note": "Its own record lists a doubt.", "r²SCAN+rVV10": 5.09, "rev-vdW-DF2": 4.22, "RPBE": 2.68}], "agreement": {"margin": 0.03, "all methods but RPBE": {"on_each_member's_sign": {"agree": 3, "disagree": 0}, "on_each_pair's_order": {"agree": 2, "disagree": 1}}, "all methods": {"on_each_member's_sign": {"agree": 3, "disagree": 0}, "on_each_pair's_order": {"agree": 2, "disagree": 1}}, "rev-vdW-DF2 against r²SCAN+rVV10": {"on_each_member's_sign": {"agree": 3, "disagree": 0}, "on_each_pair's_order": {"agree": 2, "disagree": 1}, "mean_difference": -0.623, "mean_absolute_difference_as_percent_of_the_mean_size": 12.2, "mean_absolute_difference_in_changes_between_members_as_percent_of_their_mean_size": 205.0}, "RPBE against r²SCAN+rVV10": {"on_each_member's_sign": {"agree": 3, "disagree": 0}, "on_each_pair's_order": {"agree": 2, "disagree": 1}, "mean_difference": -2.03, "mean_absolute_difference_as_percent_of_the_mean_size": 39.8, "mean_absolute_difference_in_changes_between_members_as_percent_of_their_mean_size": 310.0}}}, {"quantity": "the reaction energy, to the product in the gas, in eV", "methods_and_checks": ["Plane-wave PAW DFT on slabs in the DFT code, with no zero-point terms. A learned potential proposed the structures, r²SCAN+rVV10 converged them, and any other method is a single point on those. This sort of step hasn't been checked against measurements. In a related check of 14 measured bonds of H, O, Cl and I atoms to metals, r²SCAN+rVV10 overbound by a mean 12% (28% in the four with a halogen), where RPBE erred by 5%. RPBE has no dispersion term, so can put a state that dispersion binds, as it does a large adsorbed molecule, far too high. The methods' agreement is therefore also counted without it."], "members": [{"member": "1", "note": "Its own record lists a doubt.", "r²SCAN+rVV10": 4.9, "rev-vdW-DF2": 4.43, "RPBE": 3.08}, {"member": "4", "note": "Its own record lists a doubt. It counts from a form of the surface 0.16 eV below the prepared one.", "r²SCAN+rVV10": 5.18, "rev-vdW-DF2": 4.65, "RPBE": 3.27}, {"member": "9", "note": "Its own record lists a doubt. It counts from a form of the surface 0.23 eV below the prepared one.", "r²SCAN+rVV10": 4.78, "rev-vdW-DF2": 3.93, "RPBE": 2.38}], "agreement": {"margin": 0.03, "all methods but RPBE": {"on_each_member's_sign": {"agree": 3, "disagree": 0}, "on_each_pair's_order": {"agree": 3, "disagree": 0}}, "all methods": {"on_each_member's_sign": {"agree": 3, "disagree": 0}, "on_each_pair's_order": {"agree": 3, "disagree": 0}}, "rev-vdW-DF2 against r²SCAN+rVV10": {"on_each_member's_sign": {"agree": 3, "disagree": 0}, "on_each_pair's_order": {"agree": 3, "disagree": 0}, "mean_difference": -0.617, "mean_absolute_difference_as_percent_of_the_mean_size": 12.4, "mean_absolute_difference_in_changes_between_members_as_percent_of_their_mean_size": 95.0}, "RPBE against r²SCAN+rVV10": {"on_each_member's_sign": {"agree": 3, "disagree": 0}, "on_each_pair's_order": {"agree": 3, "disagree": 0}, "mean_difference": -2.04, "mean_absolute_difference_as_percent_of_the_mean_size": 41.3, "mean_absolute_difference_in_changes_between_members_as_percent_of_their_mean_size": 145.0}}}]}